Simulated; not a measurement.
{"what": "Modifying a surface, as before an etch: added F, on bare Mo(100)", "coverage": "4 F atoms in the cell, which is 5.1 per nm², or 1/2 for each (1×1) cell of the unreconstructed face", "series": "The coverage changes, through 1, 2, 4, 6, 8, 12, 16 and 24 in the cell.", "method": "Plane-wave PAW DFT in our DFT code, with a smooth cutoff centred on 570 eV, a shifted 4×4 mesh, a dipole correction, and Gaussian smearing of 0.2 eV, extrapolated to zero. Slabs and gases were relaxed in r²SCAN+rVV10. RPBE and rev-vdW-DF2 are single points on the r²SCAN+rVV10 structures and lattice, and of those only rev-vdW-DF2 has dispersion. The cell keeps the untreated lattice, so a modified layer can be strained. Energies have no zero-point, thermal or spin–orbit terms, and none is a barrier. Each slab's energy had a search for lower electronic states, spin-polarised ones included. Each gas is the lowest of a few shapes, in each functional's own lowest spin, which needn't be the measured ground state.", "starting_surface": "Mo₅₆, over 79.1 Å². The slab was cut from the bulk crystal, with 7 atomic layers. The lowest 2 are held at the bulk's places. It lacks any reconstruction that needs a larger cell or another number of atoms, which the real clean face can have.", "search": "Basin hopping with short anneals, on the learned potentials PET-MAD-XS and PET-MAD-S (1.6), which have no spin, tried 8,140 structures, with the added atoms on the surface, in its bonds and beneath it. The lowest structures with other added elements were also tried here, first on a learned potential. The surface's own atoms could move, but none was added or lost. A structure didn't count if a molecule had come off, if two like added atoms had bonded, if one lay among the held atoms, or if it stood over 6 Å above the starting top. DFT calculated 14 of them and relaxed 14, with PET-MAD-S choosing the optimiser's steps. 2 others went uncalculated, for want of time. The lowest in this cell needn't be the real surface's form, nor one that it can reach.", "known_errors": "This kind's check against measurements passed for structures, and missed for energies and levels. In r²SCAN+rVV10, 25 bond lengths of adatoms on metals, Si and Ge were off by a mean 1.3% (0.03 Å), and the commonest site was right in all 30 layers, though for I on Ni(100) the lowest structure was a rebuilt one, and not the measured overlayer. It overbound H, O, Cl and I on metals by a mean 12% of the bond to the free atom (0.41 eV in 14 cases, against a mark of 8%), and by 28% in the four with a halogen. On those 14, rev-vdW-DF2 erred by 12% and RPBE by 5%. They take the lowest calculated coverage, which can be below the measured one. In r²SCAN+rVV10, eight changes of a work function, ionisation energy or electron affinity were off by a mean 38% (0.51 eV, against a mark of 25%), and 11 of 12 measured signs were right. The largest error was 87% (2.6 eV), for O on diamond, where the search found a rebuilt layer that the real surface needn't have. Against nine measured enthalpies of reactions among main-group gases, the bare electronic energies were off by a mean 2% (0.16 eV) in r²SCAN+rVV10, 8% in RPBE, 5% in rev-vdW-DF2 and 2% in HSE06. Against four of tungsten's fluorides, which also lack spin–orbit coupling, r²SCAN+rVV10 overbound by a mean 7% (0.9 eV). Removal energies haven't been checked against measurements, and aren't etch rates. They can jump by several eV between coverages, with how well the hole heals. Of about 1,600 whose remaining atoms another calculation also reached, a fifth were over 10% lower with the rest in its lowest known form. RPBE's removal energies can be far below the others'. In one test each on Si, TiN and HfO₂, relaxing the slabs in RPBE at its own volume raised them by 1, 5 and 19% (up to 0.65 eV), which closed under a fifth of that difference. A second search, twice as hard and from another seed, ended over 0.05 eV a cell above or below the first in 3 of 78 plain overlayers, and in 33 of 76 rebuilt layers. Those 33 differed by a median 3% of the mean reaction energy (0.04 eV), and four by over 10%. On the same structures and one k-point, VASP differed from our DFT code by a mean 0.7% in both 173 reaction energies (0.01 eV) and 100 removal energies (0.03 eV). ", "doubts": ["Some of these results are doubtful; see the notes after them."], "lowest_structure_in_r²SCAN+rVV10": "The added atoms lie on the surface, and break none of its back bonds.", "reaction_energies_eV (negative is downhill)": [{"reaction": "1/2 F₂(g) → F(surface)", "mean_from_the_starting_surface": {"r²SCAN+rVV10": -4.59, "RPBE": -4.0, "rev-vdW-DF2": -4.34}, "methods_on_its_sign": "they agree", "mean_from_2_to_4_in_the_cell": {"r²SCAN+rVV10": -4.55, "RPBE": -3.92, "rev-vdW-DF2": -4.33}}, {"reaction": "F(g) → F(surface)", "mean_from_the_starting_surface": {"r²SCAN+rVV10": -5.45, "RPBE": -4.98, "rev-vdW-DF2": -5.51}, "methods_on_its_sign": "they agree"}, {"reaction": "HF(g) → F(surface) + 1/2 H₂(g)", "mean_from_the_starting_surface": {"r²SCAN+rVV10": -1.78, "RPBE": -1.31, "rev-vdW-DF2": -1.63}, "methods_on_its_sign": "they agree"}], "taking_off_an_atom": {"about": "The energy to take one atom of the surface into the gas, alone or with ligands from within 5 Å. PET-MAD-S ranked up to 12 unlike atoms that have enough within that reach, mostly with only their own and the nearest others, and DFT relaxed what the easiest of those left behind. That had no further search, so each value is an upper bound on its reaction's energy in this cell. A lone atom was taken from a modified site. Bonds and moves are net changes, since a like atom can drop into the hole. Only these products were tried.", "from_this_surface": [{"leaves_as": "Mo(g)", "its_unpaired_electrons_in_r²SCAN+rVV10": 6, "energy_eV": {"r²SCAN+rVV10": 6.26, "RPBE": 5.62, "rev-vdW-DF2": 7.0}, "methods_on_the_sign": "they agree", "bonds_cut": {"Mo–Mo": 4, "Mo–F": 1}, "atoms_tried": 1, "largest_move_of_the_rest_Å": 1.47, "doubts": ["Some of these results are doubtful; see the notes after them."], "with_the_rest_in_its_lowest_known_form": {"about": "Another calculation reached a lower structure of the remaining atoms, by taking MoF₄ off the surface with added F (8 in the cell). Getting there from this one may take several hops, which weren't calculated.", "energy_eV": {"r²SCAN+rVV10": 6.14, "RPBE": 5.62, "rev-vdW-DF2": 6.94}, "doubts": ["Some of these results are doubtful; see the notes after them."], "notes_on_the_results": {"doubts": ["It's magnetic in r²SCAN+rVV10 (11.5 μB over all atoms) but hardly or not at all in RPBE, so that may be r²SCAN's known excess of magnetism."]}}, "notes_on_the_results": {"doubts": ["It's magnetic in r²SCAN+rVV10 (12.5 μB over all atoms) but hardly or not at all in RPBE, so that may be r²SCAN's known excess of magnetism."]}}, {"leaves_as": "MoF₄(g)", "its_unpaired_electrons_in_r²SCAN+rVV10": 2, "energy_eV": {"r²SCAN+rVV10": 7.56, "RPBE": 5.53, "rev-vdW-DF2": 7.25}, "methods_on_the_sign": "they agree", "bonds_cut": {"Mo–F": 7, "Mo–Mo": 4}, "net_bonds_gained_by_the_rest": {"Mo–Mo": 1}, "its_ligands": "It had 1 of its 4 ligands, and took 3 from other atoms.", "atoms_tried": 2, "largest_move_of_the_rest_Å": 0.25, "doubts": ["Some of these results are doubtful; see the notes after them."], "notes_on_the_results": {"doubts": ["It's magnetic in r²SCAN+rVV10 (11.4 μB over all atoms) but hardly or not at all in RPBE, so that may be r²SCAN's known excess of magnetism."]}}], "from_the_starting_surface": [{"leaves_as": "Mo(g)", "its_unpaired_electrons_in_r²SCAN+rVV10": 6, "energy_eV": {"r²SCAN+rVV10": 6.42, "RPBE": 5.95, "rev-vdW-DF2": 7.12}, "methods_on_the_sign": "they agree", "bonds_cut": {"Mo–Mo": 6}, "atoms_tried": 3, "largest_move_of_the_rest_Å": 0.22, "doubts": ["Some of these results are doubtful; see the notes after them."], "notes_on_the_results": {"doubts": ["It's magnetic in r²SCAN+rVV10 (11.4 μB over all atoms) but hardly or not at all in RPBE, so that may be r²SCAN's known excess of magnetism."]}}]}, "the_modified_layer": {"about": "All in r²SCAN+rVV10, as means over each group. For the surface's own atoms, two numbers are the values before and after the modification. Bonds are judged by distance. A back bond joins two of the starting surface's atoms, other than H and terminal groups, and counts as broken once it's 25% longer or another atom has gone into it. ICOHP (more negative for a stronger covalent bond, and not a bond energy) and the bond order ICOBI come from our DFT code's own, still provisional projection, and compare only between bonds of the same elements. Bader's charges are left out where their basins are in doubt. Löwdin's depend on the projection, and show only trends.", "added_atoms": [{"atoms": "4 F, bonded to 2 Mo", "height_over_those_Å": 1.45, "Bader_charge_e": -0.73, "Löwdin_charge_e": -0.51, "F–Mo": {"length_Å": 2.118, "ICOHP_eV": -2.7, "ICOBI": 0.3}}], "lowest_and_highest_added_atom_over_the_starting_top_Å": [1.46, 1.46], "mean_distance_to_the_nearest_like_added_atom_Å": {"F": 3.14}, "the_surface's_atoms": [{"atoms": "8 Mo, bonded to 1 F of the added atoms", "rise_Å": 0.01, "Bader_charge_e": [-0.1, 0.26], "change_of_Löwdin_charge_e": 0.25, "size_of_the_Hirshfeld_moment_μB": [0, 0.27], "back_bonds_an_atom": {"before": 6.0, "kept": 6.0}, "kept_back_bonds": {"to": "Mo", "length_Å": [2.713, 2.818], "ICOHP_eV": [-2.18, -1.86], "ICOBI": [0.605, 0.521]}}], "broken_back_bonds_in_the_cell": 0, "the_cell's_net_and_summed_absolute_moments_μB": {"before": [6.67, 10.8], "after": [9.19, 14.5], "note": "9.6 of that last sum lies on the held atoms at the slab's back, and not in the modified layer."}}, "levels_eV": {"work_function_before_and_after": {"r²SCAN+rVV10": [4.15, 4.69], "RPBE": [3.91, 4.47], "rev-vdW-DF2": [4.36, 4.91]}, "its_change": {"r²SCAN+rVV10": 0.54, "RPBE": 0.56, "rev-vdW-DF2": 0.55}}, "other_structures": {"others_that_r²SCAN+rVV10_relaxed_to_within_0.01_to_0.2_eV_a_cell": 7, "some_with_other_sites_or_bonds (which needn't be the next lowest)": [{"r²SCAN+rVV10_energy_above_this_one_eV_a_cell": 0.01, "added_atoms": "4 F bonded to 2 Mo. Broken bonds of the surface's own: 0. New ones: 1."}]}, "structure": {"about": "Relaxed in r²SCAN+rVV10, in Cartesian Å, and without its 32 deepest atoms.", "cell": [[8.893, 0.0, 0.0], [0.0, 8.893, 0.0], [0.0, 0.0, 29.0]], "added": ["F 1.11 5.56 12.76", "F 5.56 1.11 12.76", "F 7.78 3.33 12.76", "F 3.33 7.78 12.76"], "others": ["Mo 2.25 8.87 11.31", "Mo 4.47 2.20 11.31", "Mo 6.69 4.42 11.31", "Mo 0.02 6.65 11.31", "Mo 8.87 2.24 11.31", "Mo 2.20 4.47 11.31", "Mo 4.42 6.69 11.31", "Mo 6.65 0.02 11.31", "Mo 6.67 6.67 9.89", "Mo 0.00 8.89 9.89", "Mo 4.45 4.45 9.89", "Mo 2.22 2.22 9.89", "Mo 8.89 4.45 9.83", "Mo 2.22 6.67 9.83", "Mo 4.45 0.00 9.83", "Mo 6.67 2.22 9.83", "Mo 2.21 0.01 8.26", "Mo 8.88 6.68 8.26", "Mo 2.24 4.43 8.26", "Mo 4.43 2.24 8.26", "Mo 6.66 4.46 8.26", "Mo 0.01 2.21 8.26", "Mo 4.46 6.66 8.26", "Mo 6.68 8.88 8.26"]}, "notes_on_the_results": {"doubts": ["It's magnetic in r²SCAN+rVV10 (14.5 μB over all atoms) but hardly or not at all in RPBE, so that may be r²SCAN's known excess of magnetism.", "Of the starting surface: It's magnetic in r²SCAN+rVV10 (10.8 μB over all atoms) but hardly or not at all in RPBE, so that may be r²SCAN's known excess of magnetism."]}, "run_times": ["r²SCAN+rVV10 relaxation of the starting surface in our DFT code, with other functionals' single points (56 atoms): 2,791 s on 32 vCPUs (AMD EPYC).", "r²SCAN+rVV10 relaxations of a gas in our DFT code, with other functionals' single points, 6 runs (1 to 5 atoms): 29 to 1,851 s each on 8 vCPUs (AMD EPYC).", "r²SCAN+rVV10 relaxations with the treatment undone, in our DFT code (56 atoms): 1,152 s on 32 vCPUs (AMD EPYC 9755).", "r²SCAN+rVV10 relaxations of the surfaces that products leave behind, in our DFT code, with other functionals' single points, 2 runs (55 to 59 atoms): 1,841 to 6,020 s each on 32 vCPUs (AMD EPYC, Intel Xeon).", "basin hopping on the learned potentials PET-MAD-XS and PET-MAD-S (1.6), 2 runs (60 atoms): 477 to 849 s each on 16 vCPUs (AMD EPYC, Intel Xeon).", "r²SCAN+rVV10 relaxations of a coverage's candidates in our DFT code, with other functionals' single points (60 atoms): 16,879 s on 32 vCPUs (Intel Xeon).", "relaxations with a learned potential, and not DFT (60 atoms): 2 s on one shared H100."]}